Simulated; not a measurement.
{"formula": "BaPd(IO3)4", "space_group": "P1", "property": "an insulator's optical gap, which is its quasiparticle gap less the exciton's binding", "method": {"name": "G₀W₀ with the Bethe–Salpeter equation, starting from the crystal as relaxed in r²SCAN", "program": "dft", "as_run": ["Optical gap by G₀W₀ and the Bethe–Salpeter equation, in the DFT code, from r²SCAN's states on its structure from r²SCAN. Spin–orbit coupling, phonons and the ions' screening are left out."], "by_quantity": ["optical gap: G₀W₀ and the Bethe–Salpeter equation, for the lowest exciton, which may be dark or indirect"], "in_general": "The lowest singlet exciton's binding energy is taken off G₀W₀'s gap from r²SCAN, which copper can make 1 eV too low. Spin–orbit coupling, phonons and the ions' screening are left out. The result missed 45 measured optical gaps above 3 eV by 0.4 eV on average, against HSE06's 0.8. It was 0.3 eV too high in d⁰ and f⁰ oxides under 5 eV, probably partly because our basis is incomplete, and averaged 0.3 too low above 5 eV. The DFT code calculates the quasiparticle levels and solves the equation. Our own scripts extrapolate both in k-points and basis, subtract the binding from the gap, and use the Wannier–Mott formula for an exciton that is too wide.", "caveats": ["No parameter was fitted to measurement, but r²SCAN is G₀W₀'s usual start here because it came nearest to measured gaps in tests, which may have included this crystal."]}, "notes": ["Optical gap by G₀W₀ and the Bethe–Salpeter equation, in the DFT code, from r²SCAN's states on its structure from r²SCAN. Spin–orbit coupling, phonons and the ions' screening are left out."], "values": {"optical_gap_by_G₀W₀_and_the_Bethe–Salpeter_equation_in_eV": 1.84, "energy_of_the_lowest_direct_exciton_by_G₀W₀_and_the_Bethe–Salpeter_equation_in_eV": 1.87, "excess_of_the_least_direct_gap_over_the_band_gap_by_G₀W₀_before_the_exciton_in_eV": 0.03, "binding_energy_of_the_exciton_that_the_optical_gap_counts_in_eV": 2.3, "band_gap_by_G₀W₀_before_the_exciton_in_eV": 4.14, "is_found_to_have_a_dark_or_weak_lowest_exciton_with_no_bright_line_within_0.4_eV_(counted_as_no_if_its_brightness_isn't_calculated)": true}, "structure": {"cell": {"a": 5.835, "b": 7.374, "c": 8.109, "alpha": 105.35, "beta": 94.36, "gamma": 112.66}, "sites": [["Ba", "1a", 0.0008, 0.0003, 0.0003], ["Pd", "1a", 0.2191, 0.9977, 0.4747], ["I", "1a", 0.3011, 0.6928, 0.6898], ["I", "1a", 0.3075, 0.6432, 0.1739], ["I", "1a", 0.6111, 0.3441, 0.848], ["I", "1a", 0.6823, 0.308, 0.3425], ["O", "1a", 0.0326, 0.3955, 0.0943], ["O", "1a", 0.0801, 0.7809, 0.5928], ["O", "1a", 0.111, 0.7894, 0.2356], ["O", "1a", 0.1692, 0.697, 0.8862], ["O", "1a", 0.2919, 0.2109, 0.7066], ["O", "1a", 0.3401, 0.2131, 0.3528], ["O", "1a", 0.424, 0.6436, 0.3865], ["O", "1a", 0.483, 0.3109, 0.0417], ["O", "1a", 0.5765, 0.9396, 0.774], ["O", "1a", 0.6306, 0.6018, 0.8781], ["O", "1a", 0.688, 0.0639, 0.2283], ["O", "1a", 0.8121, 0.3393, 0.5637]], "relaxed_in": "r²SCAN", "starting_structure": "a measured one from the Crystallography Open Database"}, "notes_on_the_results": {"notes": ["Band gap by G₀W₀: 4.14 eV, indirect, from the zone-boundary point k = (0, 0, 0.5) to the zone-boundary point k = (0.5, 0, −0.5). The least direct gap is 4.17 eV, at the zone-boundary point k = (0, 0.5, −0.5). Other k-points, in another valley or along a flat band, lie so near an edge in energy that whether the gap is direct is too close to tell. Taken at face value, the valence band is 0.01 eV lower at the zone-boundary point k = (0, 0.5, −0.5) than at the zone-boundary point k = (0, 0, 0.5), and the conduction band is 0.02 eV higher at the zone-boundary point k = (0.5, −0.5, 0.5) than at the zone-boundary point k = (0.5, 0, −0.5). Here k is in the reciprocal axes of the conventional cell.", "On r²SCAN's bands, all moved by one shift, the equation binds the lowest singlet exciton by 2.35 eV below the least direct gap, with an electronic permittivity of 3.60 in the random-phase approximation, after numerical corrections to the 2.26 and 2.26 eV that meshes of 36 and 60 k-points give. On G₀W₀'s own levels, by a run on a coarse mesh, that becomes 2.30 eV.", "The lowest singlet is dark, with an oscillator strength of only about 0.0007 per nm³. It sets the optical gap all the same, since it can still absorb a little, by itself or with a phonon. No bright line lies below the direct gap.", "Optical gap: 1.84 eV, with a numerical error of about 0.11 eV. The binding energy is taken off the band gap, which lies a little under the least direct one.", "Spin–orbit coupling narrows r²SCAN's gap by 0.07 eV, which isn't included."], "on_the_method": {"uncertainty_of_the_calculation": {"optical gap": "0.11 eV"}}}, "run_times": {"this_calculation": ["G₀W₀@r²SCAN quasiparticle energies with their ground state, 3 runs (18 atoms): from 35 s (4 k-points, 775 bands, 100 eV screening cutoff) to 78 s (4 k-points, 827 bands, 105 eV screening cutoff) on 4 vCPUs (Intel Xeon), summing to 3.0 min.", "G₀W₀@r²SCAN quasiparticle energies with their ground state, 2 runs (18 atoms): 36 s (18 k-points, 775 bands, 100 eV screening cutoff) and 38 s (4 k-points, 1,548 bands, 165 eV screening cutoff) on 16 vCPUs (AMD EPYC).", "G₀W₀@r²SCAN quasiparticle energies with their ground state (18 atoms, 4 k-points, 2,980 bands, 260 eV screening cutoff): 2.5 min on 60 vCPUs (AMD EPYC).", "r²SCAN single point with band energies, 2 runs (18 atoms, 36 k-points): 27 s (bands at 11 k-points) and 28 s (bands at 3 k-points) on 4 vCPUs (Intel Xeon).", "r²SCAN single point with band energies, 3 runs (18 atoms, 140 k-points): from 23 s (bands at 1 k-point) to 45 s (bands at 53 k-points) on 16 vCPUs (Intel Xeon), summing to 97 s.", "r²SCAN DFPT permittivity and Born charges with their ground state (18 atoms, 96 k-points, 192-point k-mesh for the field's response in a reduced basis): 5.0 min on 16 vCPUs (AMD EPYC).", "BSE@r²SCAN singlet and triplet excitons with their ground state and RPA screening, 5 runs (18 atoms): from 59 s (24 k-points, 17 valence and 7 conduction bands, 244 empty bands in the screening, 50 eV screening cutoff) to 13 min (24 k-points, 35 valence and 19 conduction bands, 797 empty bands in the screening, 110 eV screening cutoff) on 16 vCPUs, summing to 32 min.", "BSE@G₀W₀@r²SCAN singlet exciton with its quasiparticle energies and ground state (18 atoms, 36 k-points, 17 valence and 7 conduction bands, 691 empty bands in the screening, 100 eV screening cutoff): 46 min on 16 vCPUs (Intel Xeon).", "r²SCAN+SOC single point with band energies (18 atoms, 36 k-points, with a search for the band edges over many further k-points): 29 s on 16 vCPUs (AMD EPYC).", "Together these used 26 vCPU-hours."]}}